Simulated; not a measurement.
{"formula": "ScSiSe3", "space_group": "R-3", "property": "Seebeck coefficient against doping and temperature", "of": {"carriers": "holes"}, "method": {"name": "Boltzmann equation at a constant relaxation time, on HSE06's bands with spin–orbit coupling, as our own script fitted them to its levels and r²SCAN's", "program": "The DFT code and BoltzTraP2 26.3.1"}, "notes": ["BoltzTraP2 interpolated the bands from 294 k-points that symmetry leaves distinct, and misses further points near the edges by about 1 meV.", "Each mass is that of one parabolic band with as many holes and the same conductivity or Seebeck coefficient.", "The values without an axis are for grains of all orientations side by side.", "While one sign of carrier conducts, the coefficient depends on how the relaxation time changes with energy, and not on its length. The second set of values has scattering in proportion to the density of states, which in doped crystals missed measurements by more, nearly always falling short, and sometimes had the wrong sign.", "The highest power factor is sought among the dopings of 10¹⁷ to 10²¹ per cm³ that give the coefficient the carriers' own sign, and leave the Fermi level within 0.5 eV of the gap.", "Doping only moves the Fermi level in the static crystal's bands, which is crude at 10²¹ per cm³. Phonon drag and polarons are left out, and whether the crystal can be so doped or so heated isn't calculated.", "The remaining notes are on the crystal's structure and ground state.", "The gap in r²SCAN+rVV10 is typically 20 to 30% too narrow, by our tests."], "caution": "Some of these results are doubtful; see the notes after them.", "values": {"net_doping_per_cm3": [1e+18, 1e+19, 1e+20, 1e+21], "seebeck_coefficient_microvolt_per_K": {"300 K": [686, 488, 292, 118], "600 K": [757, 558, 360, 165], "900 K": [786, 588, 389, 190]}, "seebeck_coefficient_with_scattering_by_density_of_states_microvolt_per_K": {"300 K": [620, 422, 229, 66], "600 K": [717, 519, 323, 141], "900 K": [773, 574, 377, 188]}, "seebeck_coefficient_by_axis_microvolt_per_K": {"a": {"300 K": [690, 492, 297, 123], "600 K": [762, 564, 366, 170], "900 K": [790, 592, 394, 194]}, "c": {"300 K": [678, 480, 284, 108], "600 K": [746, 548, 350, 153], "900 K": [776, 578, 379, 180]}}, "conductivity_over_relaxation_time_1e18_per_ohm_m_s": {"300 K": [0.017, 0.17, 1.7, 15], "600 K": [0.013, 0.13, 1.2, 11], "900 K": [0.0098, 0.098, 0.97, 8.8]}, "conductivity_over_relaxation_time_by_axis_1e18_per_ohm_m_s": {"a": {"300 K": [0.017, 0.17, 1.7, 15], "600 K": [0.013, 0.13, 1.3, 11], "900 K": [0.01, 0.1, 1.0, 9.2]}, "c": {"300 K": [0.018, 0.18, 1.8, 14], "600 K": [0.012, 0.12, 1.2, 10], "900 K": [0.009, 0.09, 0.89, 7.9]}}, "fermi_level_below_the_valence_band_top_eV": {"300 K": [-0.14, -0.08, -0.02, 0.07], "600 K": [-0.35, -0.23, -0.11, 0.03], "900 K": [-0.57, -0.39, -0.21, -0.02]}, "conductivity_mass_in_electron_masses": {"300 K": [1.6, 1.6, 1.7, 1.9], "600 K": [2.2, 2.2, 2.3, 2.5], "900 K": [2.9, 2.9, 2.9, 3.2]}, "seebeck_mass_in_electron_masses": {"300 K": [4.4, 4.4, 4.4, 4.4], "600 K": [3.8, 3.8, 3.8, 3.5], "900 K": [3.2, 3.2, 3.2, 2.9]}, "highest_power_factor_over_relaxation_time_1e10_W_per_m_K2_s": {"300 K": 22, "600 K": 31, "900 K": 32}, "doping_at_that_power_factor_per_cm3": {"300 K": 6e+20, "600 K": 8e+20, "900 K": 1e+21}, "seebeck_coefficient_at_that_power_factor_microvolt_per_K": {"300 K": 157, "600 K": 187, "900 K": 193}, "gap_of_these_bands_eV": 2.02}, "structure": {"cell": {"a": 6.492, "c": 19.977}, "sites": [["Sc", "6c", 0, 0, 0.1664], ["Si", "6c", 0, 0, 0.4437], ["Se", "18f", -0.0004, 0.34, 0.5857]], "relaxed_in": "r²SCAN+rVV10", "starting_structure": "a guess, made by putting other elements into another crystal's structure, and relaxing or resizing it with learned potentials"}, "ground_state": {"method": "r²SCAN+rVV10", "program": "dft", "energy_above_hull_meV_per_atom": 0, "magnetic_order": "none"}, "notes_on_the_results": {"notes": ["The bands are r²SCAN's, corrected by a fit to HSE06's own levels at 34 k-points. Near the edges the fit misses a point that is left out of it by about 5 meV, on average.", "The bands have a gap of 2.02 eV, against a gap of 1.47 eV in r²SCAN with spin–orbit coupling.", "Within 0.3 eV of their top, the valence bands have maxima at Γ (one valley), at the zone-boundary point k = (0, 0.5, 1) (3 valleys, 0.01 eV lower) and at Γ (one valley, 0.05 eV lower). Here k is in the reciprocal axes of the conventional cell. Valleys with a barrier of under 15 meV between them count as one."], "on_the_method": {"known_error": "In our only tests with gaps over 1 eV in r²SCAN, on three oxides and TiCoSb, whose gaps reach 2.2 eV, it fell short of all 14 measured coefficients, typically by a third."}}, "run_times": {"this_property": ["r²SCAN single point, 2 runs (10 atoms): 7 s (50 k-points) and 13 s (196 k-points) on 4 vCPUs (AMD EPYC).", "r²SCAN single point with band energies, 3 runs (10 atoms, 50 k-points): from 10 s (bands at 15 k-points) to 16 s (bands at 65 k-points) on 4 vCPUs (AMD EPYC), summing to 41 s.", "r²SCAN+SOC single point with band energies, 6 runs (10 atoms, 50 k-points): from 9 s (bands at 4 k-points) to 32 s (bands at 95 k-points) on 16 vCPUs (AMD EPYC), summing to 2.2 min.", "Gaussian-process model of a hybrid's correction to the bands, 3 runs: 1 s each on 4 vCPUs, summing to 3 s.", "HSE06+SOC single point with band energies, 2 runs (10 atoms, 16 k-points, light settings): 2.1 min (bands at 12 k-points) and 3.0 min (bands at 18 k-points) on 16 vCPUs (AMD EPYC).", "BoltzTraP2, band interpolation and Boltzmann transport (10 atoms, 8 bands, 294 irreducible k-points): 6 s on 4 vCPUs (Intel Xeon).", "BoltzTraP2, band interpolation and search for valleys (10 atoms, 8 bands, 294 irreducible k-points): 4 s on 4 vCPUs (Intel Xeon).", "Together these used 2.0 vCPU-hours."]}}